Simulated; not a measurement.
{"step": "Rh(C2H4)2(Cp)* + H* → Rh(C2H4)2* + CpH*", "covered_by": "H*, 20 in the cell, or 11.2 a nm²", "abbreviations": {"CpH": "cyclopentadiene, C5H6", "Cp": "cyclopentadienyl, C5H5"}, "face": "Rh(211)", "about": "Part of a network of reactions for the thermal atomic layer deposition of Rh on itself. The slab was cut from the crystal at rev-vdW-DF2's lattice (a = 3.811 Å), and is 8.4 Å thick, with its lowest 50% of atoms held. It has (111) terraces three atoms wide, between (100) steps. In rev-vdW-DF2's tests of this slab with Cl, CO and an adatom, a finer k-mesh than the energies' moved an energy of adsorption by up to 0.02 eV (1.3%), a wider cell (where the site was the same) by 0.006 eV (0.4%), and more held layers by 0.03 eV (1.7%), where the percentages are of those energies' mean size. The clean slab has no moment in rev-vdW-DF2, but r²SCAN+rVV10 has a magnetic state that is 2 meV an atom lower, which isn't used.", "method": "Plane-wave PAW DFT in our DFT code. rev-vdW-DF2 made the structures and vibrations, from starts that learned potentials proposed, and r²SCAN+rVV10, optB88-vdW and RPBE are single points on those structures. optB88-vdW is close kin to rev-vdW-DF2, so their agreement shows little. RPBE has no dispersion, so it binds large fragments too weakly, to the slab and to each other. A star marks what is adsorbed. Energies are electronic, with no zero-point energy unless they say so. PET-MAD ran with D3 dispersion. The slab is Rh120, with its lowest 60 atoms held, in a cell of 1.78 nm² by 25 Å, with a dipole correction. Its k-mesh is 2×2 shifted for structures and 2×2 shifted for energies, which are extrapolated from a Gaussian smearing of 0.2 eV. Each energy had a search for lower electronic states. rev-vdW-DF2's also tested for a magnet, and the other methods have spin only where it found one. In a bond or a structure the slab's atoms are marked (s) and the layer's (l), and z is from the slab's highest atom under the layer alone. Atoms count as bonded within 1.22 times the sum of their covalent radii plus 0.1 Å, and hollows of different stacking aren't told apart. Wavenumbers are with the slab held still, so by the reduced mass the stretch of a bond to one of its atoms is too low, by up to about half where that atom is much the lighter. The layer is held still too, so the stretch of a heavy atom's bond to one of its light atoms can be several times too low. The layer's copies are spectators, and whatever the equation names is added to them. Every structure has that same count, which stay whole on the slab but are arranged anew, and its energy is taken against the layer alone, as its own search arranged it, which needn't be the lowest way. What is added can squeeze the spectators into the rest of a small cell, which can cost more than on a wide face at this coverage. Only a metal atom that is added, bare or in a complex, may bond to spectators, and not if one of its ligands is their like. Any other bond to one counts as another species, and so as another step. Whether such a layer would form, or last at a process's temperature, isn't tested here. Each reactant and product is at its lowest found, in a cell of its own with the whole layer. But Rh(C2H4)2(Cp)* was sought by landing the free molecule, so a lower form may lie behind a barrier. A path may pass through such a form, and the values still count from the given one.", "the_layer_alone_in_rev-vdW-DF2": {"copies_by_their_bonds": {"H to 2 Rh": 10, "H to 3 Rh": 10}}, "search": "The learned potential PET-MAD began 32 scans, tried tops in 64 further arrangements of the spectators, and refined the lowest. DFT tried 1 of its lowest paths, and a lower one may exist. Moves between sites, of the spectators too, are taken to be faster than the step.", "known_errors": ["Against 15 barriers of small molecules on Ru, Rh, Ir and NiAl, derived from measurements (three are those of functionals that match molecular beams, one of them RPBE), the mean absolute error was 0.41 eV (46% of the mean size) in rev-vdW-DF2, 0.50 (55%) in r²SCAN+rVV10, 0.35 (39%) in optB88-vdW and 0.16 (18%) in RPBE. On average rev-vdW-DF2 put the 7 from the gas 0.56 eV (77%) too low, the 5 splittings on the surface 0.29 eV (31%) too low and the 3 recombinations 0.28 eV (22%) too high. In rev-vdW-DF2, 29 differences between them of over 0.2 eV (0.87 on average) were 58% off, and 86% had the right sign. So rev-vdW-DF2 missed our pass mark (0.2 eV and 25%, with differences under 50% off and 85% right in sign). RPBE met it. Trends between faces are barely tested. No measured case had a halogen, a precursor or a large ligand, or was on Mo or a silicide.", "In all 26 whole reactions that were checked against tabulated enthalpies (of metal halides, carbonyls and RuO₄), all four methods put the way from the gaseous precursor to the film too far uphill, by a mean 1.6 to 1.9 eV a molecule (47% to 57% of the mean size). Their spread doesn't show this error, and how it's shared among the steps is unknown.", "That check is of clean faces. Among spectators only two values were checked, water's binding among O on Ru and CO's barrier to burning among O on Rh (with 0.44 of a layer, against the measured 0.5), and the mean absolute error was 0.18 eV (20% of the mean size) in rev-vdW-DF2, 0.33 (37%) in r²SCAN+rVV10, 0.18 (21%) in optB88-vdW and 0.27 (30%) in RPBE. These are too few for a pass.", "A lower arrangement may exist. A fragment that is no step's reactant has seldom had such a start.", "Of 161 random states and tops on covered faces, a search twice as long from another seed found one lower by over 0.1 eV for 29 (18%), by 1.12 eV at most, and only a higher one for 25. It found one for 1 of the 2 that had none.", "In 14 random cases with no spin in the narrower cells, VASP's r²SCAN+rVV10 gave the saddles' heights over their two ends within 0.008 eV of this program's on average (1.0% of their mean size), and 0.04 eV at worst."], "outcome": "On the lowest proposed path DFT couldn't converge this step's saddle, so the barrier is only an estimate, which may be too high or too low. The top is no stationary point: DFT relaxed it with its reacting coordinates held where PET-MAD's path was highest, and with springs on any other bond within the adsorbate that was about to part. ", "in_rev-vdW-DF2": {"apart": {"Rh(C2H4)2(Cp)*": "Rh to 5 Rh; C to 1 Rh (×6)", "H*": "H to 2 Rh"}, "at_the_top": {"bonds_to_the_slab_Å": {"Rh1–Rh(s)": [2.53, 2.54, 2.68, 2.71, 2.71], "C2–Rh(s)": [2.15], "C8–Rh(s)": [2.12], "C14–Rh(s)": [2.14], "C16–Rh(s)": [2.18], "C18–Rh(s)": [2.23], "C20–Rh(s)": [2.27], "C22–Rh(s)": [2.23], "H24–Rh(s)": [1.61, 1.91]}, "own_bonds_Å": {"Rh1–C5": 2.17, "C2–C5": 1.46, "Rh1–C11": 2.12, "C8–C11": 1.48, "C14–C16": 1.49, "C16–C18": 1.42, "C18–C20": 1.47, "C14–C22": 1.48, "C20–C22": 1.43}, "bader_charge_e": -0.2, "bader_charges_e": {"Rh1": 0.18, "C2": -0.09, "C5": -0.13, "C8": -0.12, "C11": -0.11, "C14": -0.07, "C16": -0.08, "C18": -0.07, "C20": -0.09, "C22": -0.08}, "work_function_eV": {"the_layer_alone": 5.7, "with_it": 4.62}, "wavenumbers_cm-1": "297i 50 66 90 107 112 126 138 148 172 176 189 250 273 334 349 356 363 448 472 477 537 597 625 639 686 739 751 764 770 799 824 848 888 897 913 922 934 947 983 989 998 1025 1042 1051 1076 1084 1172 1200 1223 1248 1307 1316 1337 1375 1381 1393 1424 1671 2705 2893 2902 2940 2968 2995 3009 3035 3045 3048 3099 3102 3120", "to_the_nearest_spectators_Å": ["H21–H(l) 2.12", "H24–H(l) 2.21", "H19–H(l) 2.34"], "structure_Å": "Rh1 0.00 0.00 0.75; C2 -2.41 0.59 2.23; H3 -3.42 0.21 2.43; H4 -2.28 1.62 2.59; C5 -1.30 -0.32 2.46; H6 -0.59 -0.06 3.26; H7 -1.59 -1.38 2.53; C8 1.78 2.49 1.44; H9 2.82 2.20 1.74; H10 1.61 3.53 1.76; C11 0.80 1.53 1.98; H12 -0.10 2.03 2.37; H13 1.25 0.88 2.76; C14 4.31 -1.52 1.99; H15 4.45 -0.71 2.71; C16 5.04 -2.80 2.21; H17 5.96 -2.87 2.78; C18 4.16 -3.89 1.92; H19 4.33 -4.91 2.23; C20 2.84 -3.36 1.56; H21 1.93 -3.93 1.68; C22 2.93 -1.93 1.65; H23 2.07 -1.29 1.87; H24 5.69 -1.61 0.86; Rh(s) -0.14 1.14 -1.51; Rh(s) 0.41 -1.53 -1.41; Rh(s) 2.22 0.24 -0.77; Rh(s) -2.33 0.72 0.09; Rh(s) -1.73 -1.95 0.02; Rh(s) 1.74 2.85 -0.64; Rh(s) 4.68 -0.64 0.07; Rh(s) 5.34 -3.32 0.11; Rh(s) 2.80 -2.44 -0.52; H(l) 0.45 -4.27 0.19; H(l) 7.57 -1.45 -0.31; H(l) 4.06 -6.36 0.42"}}, "notes": ["Some of the clean face's values are from a cell of another width.", "The clean face's top is no saddle.", "The two faces' tops are bound in unlike ways, so their difference includes a change of path."], "doubts": ["Some of these results are doubtful; see the notes after them."], "notes_on_the_results": {"doubts": ["Rh(C2H4)2(Cp)* has a ring that lies on the surface, and holds its Rh by only one carbon, so it's well on the way to splitting.", "In rev-vdW-DF2 2 of 7 starts of Rh(C2H4)2(Cp)* didn't stay as they were. The lowest of those became Rh(C2H4)2* + (Cp)*, 0.72 eV below the given state, which may be short-lived.", "Rh(C2H4)2(Cp)* on the clean face has a ring that lies on the slab, and holds its Rh by only one carbon, so it's well on the way to splitting.", "In rev-vdW-DF2 3 of 4 starts of Rh(C2H4)2(Cp)* on the clean face didn't stay as they were. The lowest of those became Rh(C2H4)* + (Cp)* + C2H4*, 1.59 eV below the given state, which may be short-lived."]}, "run_times": ["a search for a fragment's layers with the learned potential PET-MAD (162 atoms): 3,652 s on 16 vCPUs (AMD EPYC).", "anneals by molecular dynamics, and relaxations with a learned potential, and not DFT (140 atoms): 106 s on one shared H100.", "relaxations with a learned potential, and not DFT (140 atoms): 1 s on one shared H100.", "rev-vdW-DF2 relaxation of a slab in our DFT code, 4 runs (140 atoms): 114 to 231 s each on 16 vCPUs (AMD EPYC).", "rev-vdW-DF2 single point on a slab in our DFT code, with a search for lower electronic states, 4 runs (140 to 164 atoms): 67 to 1,032 s each on 16 vCPUs (AMD EPYC, Intel Xeon).", "a search for a fragment's poses with the learned potential PET-MAD (143 atoms): 2,230 s on 16 vCPUs (AMD EPYC).", "a search for a step's saddles with the learned potential PET-MAD, 2 runs (144 to 164 atoms): 3,780 to 7,667 s each on 16 vCPUs (AMD EPYC).", "a search for a fragment's poses among spectators with the learned potential PET-MAD (163 atoms): 2,086 s on 16 vCPUs (Intel Xeon).", "rev-vdW-DF2 search for a saddle and its ends in our DFT code, with the learned potential PET-MAD choosing the steps (164 atoms): 13,592 s on 16 vCPUs (Intel Xeon).", "r²SCAN+rVV10 single point on a slab in our DFT code, with a search for lower electronic states, 2 runs (140 to 164 atoms): 243 to 307 s each on 16 vCPUs (AMD EPYC).", "optB88-vdW single point on a slab in our DFT code, with a search for lower electronic states, 2 runs (140 to 164 atoms): 89 to 122 s each on 16 vCPUs (AMD EPYC, Intel Xeon).", "RPBE single point on a slab in our DFT code, with a search for lower electronic states, 2 runs (140 to 164 atoms): 80 to 112 s each on 16 vCPUs (AMD EPYC).", "rev-vdW-DF2 force constants of an adsorbate by finite differences in our DFT code, 4 runs (164 atoms): 1,907 to 2,793 s each on 16 vCPUs (AMD EPYC, Intel Xeon)."]}